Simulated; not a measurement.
{"formula": "MoCo3Ni12", "space_group": "P4/mmm", "property": "relaxed structure and formation energy", "method": {"name": "r²SCAN", "program": "dft", "known_error": "On magnetic metals in our tests, it missed measured formation enthalpies by 0.08 eV per atom and volumes by 2% on average. Its competing phases and elements may have used any of our builds. Put on one zero, their energies agreed within 0.13 meV per atom in nine of ten, but about one magnetic run in fifty ended in another state."}, "notes": ["A learned potential took the relaxation's first steps, and DFT finished it. No distortion of lower symmetry was looked for, except any that an order of spins or orbitals brings, so the crystal may be unstable against one.", "The hull is built from a list of measured and predicted phases of these elements, in the same method. Most of those were relaxed by a learned potential and then loosely by DFT, which in a few left the potential's cell as it was.", "In our tests the cohesive energies of 22 transition metals missed by 0.4 eV per atom on average, and a compound carries its elements' errors in proportion.", "The states at the Fermi level are averaged over about 0.1 eV.", "A label such as Co1 counts that element's sites, in the structure's order.", "The formation energy is relative to bcc Mo, ferromagnetic fcc Co (lower in r²SCAN than its usual form) and ferromagnetic fcc Ni.", "Our list of phases has no other structure of this formula, so none was compared.", "r²SCAN puts the magnetic metals Cr, Fe and Co too low in energy beside many of their compounds, so one that has been made can seem unstable, most of all where that element is among its competing phases. In our tests, the formation energies of CoSb, Co₂P, Zr₂Co, HfCo₂, FeGe, FeSi and Cr₃Si lay about 0.1 to 0.2 eV per atom above measured ones, but those of Pt's alloys with Cr or Fe (CrPt₃, FePt, FePt₃ and Fe₃Pt) lay about as far below.", "r²SCAN can give a metal moments that are too large, or that the real one lacks, and can choose the wrong order."], "caution": "Some of these results are doubtful; see the notes after them.", "structure": {"cell": {"a": 3.524, "c": 14.052}, "sites": [["Mo", "1a", 0, 0, 0], ["Co", "1b", 0, 0, 0.5], ["Co", "2g", 0, 0, 0.256], ["Ni", "1c", 0.5, 0.5, 0], ["Ni", "1d", 0.5, 0.5, 0.5], ["Ni", "2h", 0.5, 0.5, 0.2532], ["Ni", "4i", 0, 0.5, 0.1286], ["Ni", "4i", 0, 0.5, 0.3774]], "relaxed_in": "r²SCAN", "before_relaxation": {"source": "a calculated one from the Alexandria database", "space_group": "P4/mmm", "cell": {"a": 3.555, "c": 14.182}, "sites": [["Mo", "1a", 0, 0, 0], ["Co", "1b", 0, 0, 0.5], ["Co", "2g", 0, 0, 0.257], ["Ni", "1c", 0.5, 0.5, 0], ["Ni", "1d", 0.5, 0.5, 0.5], ["Ni", "2h", 0.5, 0.5, 0.2536], ["Ni", "4i", 0, 0.5, 0.1289], ["Ni", "4i", 0, 0.5, 0.3769]]}}, "values": {"formation_energy_eV_per_atom": 0.025, "energy_above_hull_meV_per_atom": 49, "cohesive_energy_eV_per_atom": 4.7, "band_gap_eV": 0.0, "states_at_fermi_level_per_eV_per_atom": 1.13, "unenhanced_sommerfeld_coefficient_mJ_per_K2_per_mol_of_atoms": 2.66, "density_g_per_cm3": 9.3, "volume_Å3_per_atom": 10.91, "magnetic_order": "antiferromagnetic", "kind_of_order_is_decided_in_this_method": false, "net_moment_μB_per_formula_unit": 0.0, "dimensions_of_bonding": 3, "is_polar": false, "nearest_neighbours_Å": {"Co–Ni": 2.45, "Ni–Ni": 2.46, "Mo–Ni": 2.49}, "neighbours": {"Mo": "12 Ni (4 at 2.49 and 8 at 2.52 Å) [cuboctahedron]", "Co1 and Co2": "12 Ni at 2.45 to 2.51 Å [cuboctahedron]", "Ni1": "4 Mo at 2.49 Å and 8 Ni at 2.52 Å [cuboctahedron]", "Ni2 and Ni3": "8 Ni at 2.46 to 2.48 Å and 4 Co at 2.49 Å [cuboctahedron]", "Ni4": "8 Ni (2 at 2.48, 4 at 2.49 and 2 at 2.52 Å), 2 Co at 2.51 Å and 2 Mo at 2.52 Å [cuboctahedron]", "Ni5": "4 Co (2 at 2.45 and 2 at 2.46 Å) and 8 Ni (2 at 2.46, 2 at 2.48 and 4 at 2.49 Å) [cuboctahedron]"}, "shortest_distances_of_other_pairs_Å": {"Co–Co": 3.43, "Mo–Mo": 3.52, "Mo–Co": 3.6}, "lowest_mixture_of_other_formulas": [{"formula": "CoNi8", "space_group": "I4/mmm", "share_of_atoms": 0.482, "formation_energy_eV_per_atom": -0.007, "structure_is_from": "Alexandria"}, {"formula": "CoNi", "space_group": "Pmma", "share_of_atoms": 0.268, "formation_energy_eV_per_atom": -0.024, "structure_is_from": "our own calculations"}, {"formula": "MoNi3", "space_group": "Pmmn", "share_of_atoms": 0.25, "formation_energy_eV_per_atom": -0.054, "structure_is_from": "the Materials Project"}], "energy_above_that_mixture_meV_per_atom": 49}, "notes_on_the_results": {"notes": ["The magnetic order is undecided, since the lowest states are too close to rank with confidence."]}, "run_times": {"relaxation_and_ground_state": ["The learned potential PET-OMat, first guess at the structure, which DFT may not use (16 atoms): 8 s on 4 vCPUs (AMD EPYC).", "r²SCAN single point, 15 runs (16 atoms): from 26 s (256 k-points, light settings) to 4.2 min (256 k-points, spin-polarised, light settings) on 4 vCPUs (Intel Xeon), summing to 23 min.", "r²SCAN single point, 21 runs (spin-polarised): from 19 s (32 atoms, 128 k-points, light settings) to 4.9 min (32 atoms, 784 k-points) on 16 vCPUs, summing to 25 min.", "r²SCAN relaxation, 2 runs (16 atoms, 256 k-points, spin-polarised): 57 s (4 steps) and 2.9 min (5 steps) on 16 vCPUs (Intel Xeon).", "r²SCAN single point, 11 runs (spin-polarised, light settings): from 84 s (16 atoms, 256 k-points) to 4.7 min (32 atoms, 128 k-points) on 16 vCPUs, summing to 33 min.", "r²SCAN single point with band energies (32 atoms, 784 k-points, bands at 96 k-points, spin-polarised): 4.7 min on 16 vCPUs (Intel Xeon).", "Together these used 19 vCPU-hours."]}}